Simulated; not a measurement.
{"title": "an adsorbed CuF taking F from the terrace, and leaving as CuF₂, on Cu(100) with 4 F on the cell's terrace", "sort": "a metal adatom's uptake of a ligand, and its desorption", "process": "chemical etching, by neutral molecules or atoms in a vacuum, with no ions, light or solvent", "equation": "*CuF + *F → CuF₂(g)", "notation": "A star marks an atom or group that is bound to the metal, and (g) one molecule in the gas. The adatom is written with every ligand that touches it, whether or not that also touches the terrace.", "surface": "Cu(100), with one Cu adatom as *CuF, and 4 further F on the terrace in each cell (3.9 per nm²). A learned potential relaxed 240 arrangements, and DFT 3 of the lowest that have just those ligands on the adatom, a further F near it and a whole terrace. The lowest that kept those ligands and the terrace in DFT is used, and another form may be lower.", "series": [{"series": "A metal's adatom takes a ligand from the terrace and desorbs (the element that it takes: F; the atoms of that element that it already has: 1; its other ligands, which are O atoms: 0; the atoms of that element on the cell's terrace: 4)", "what_changes": "the metal and its face", "here": "Cu on Cu(100)"}, {"series": "A metal's adatom takes a ligand from the terrace and desorbs (the metal and its face: Cu on Cu(100); the atoms of that element that it already has: 1; its other ligands, which are O atoms: 0; the atoms of that element on the cell's terrace: 4)", "what_changes": "the element that it takes", "here": "F"}, {"series": "A metal's adatom takes a ligand from the terrace and desorbs (the metal and its face: Cu on Cu(100); the element that it takes: F; the atoms of that element that it already has: 1; its other ligands, which are O atoms: 0)", "what_changes": "the atoms of that element on the cell's terrace", "here": 4}], "method": {"slab": "The slab was cut from the bulk crystal, with 4 atomic layers. The lowest 2 are held at the bulk's places. For this record DFT relaxed all but the 32 held atoms of the slab's 70 (Cu₆₅F₅), in a periodic cell of 10.07 by 10.07 Å at 90° (1.01 nm²) that is 20 Å high.", "dft": "Plane-wave PAW DFT, with a cutoff of 570 eV (around which the plane waves fade out), a 4×4 mesh of k-points shifted from Γ by 0.5 and 0.5 of a step, Gaussian smearing of 0.2 eV and a dipole correction. Each gas is one molecule in a box, at the same cutoff. Structures were converged on r²SCAN+rVV10's own forces, to 0.03 eV/Å unless a doubt says otherwise, by our optimiser, in which a learned potential only chooses the next point. Each energy is then a single point with a search for lower electronic states, magnetic ones included. The values in rev-vdW-DF2 and RPBE are such single points on r²SCAN+rVV10's structures, and not those methods' own minima or saddles. RPBE has no dispersion term, so can put a state that dispersion binds, as it does a large adsorbed molecule, far too high.", "search": "Paths were searched with the potential PET-MAD (PET-MAD-S 1.6, learned from r²SCAN without spin), with D3(BJ) added. From 2 choices of reacting atoms it relaxed 418 poses with the bonds half made, tried to climb from 3 of them to saddles, and drove the bonds from 40 other starts, and found 41 paths, repeats included. The choices were of these sorts: with F pulled along the terrace; with F pulled off the terrace. 3 of the lowest paths were then tried in DFT. Each saddle has a negative curvature in DFT, and was followed down on both sides. A lower path, or another reaction altogether, may exist. Beside those counts, a second search from 40 new starts, with another learned potential, offered DFT one further path. The path from those searches leaves out a move of over 1 Å on the terrace. So a learned potential tried 268 hops, turns and uptakes, in search of a whole route, with any minima that the terrace's symmetry or an exchange of like atoms relates taken as one. DFT sized 1 route, by a few steps of relaxation at new minima, and across the proposed modes of new saddles. The record gives the best that DFT then followed, with each saddle converged and followed down on both sides. ", "zero_point_terms": "They are harmonic, from the vibrations of 7 atoms at and around the reacting bonds, with all the others held.", "warnings": "The optimiser's points go through the program's interface for dynamics, which can warn of a trajectory's energy whenever the search jumps to an unrelated structure. A real change of electronic state at a given structure shows against its single point, and is then listed as a doubt."}, "known_errors": ["This sort of step hasn't been checked against measurements. In a related check of 14 measured bonds of H, O, Cl and I atoms to metals, r²SCAN+rVV10 overbound by a mean 12% (28% in the four with a halogen), where RPBE erred by 5%.", "In 25 such steps whose site and path were searched again, from other seeds and harder, the barrier moved by a mean 0.09 eV (16%). It fell by 0.1 to 0.2 eV in four, and rose by 0.1 to 0.5 eV in six. ", "Energies are electronic ones, extrapolated to no smearing, with no zero-point, thermal or entropy terms and no spin–orbit coupling. They hold for this slab and coverage, and the slab's size wasn't varied for this case.", "The adatom stands for one that a step edge, an ion or earlier etching has supplied, and the cost of making it isn't included. Real metals often etch through a thicker reacted layer, or as dimers and trimers, which weren't calculated."], "doubts": ["The leaving molecule has an open shell, for which semilocal DFT without spin–orbit coupling is less sure. That bears only on the energies to the gas."], "reacting_bonds": {"mechanism_searched": "The adatom binds one more F, which may also stay bound to the terrace. The path ends at the adsorbed CuF₂, if that has a minimum, and the desorption is then given only as an energy.", "bonds_to_form": ["Cu65–F67"], "bonds_free_to_break_or_stay": ["Cu61–F67", "Cu62–F67"]}, "outcome": "One saddle was found on the path. The step's largest rise is from the path's end to the products apart. At the path's end the new ligand is on 1 terrace atom.", "values": [{"quantity": "barrier", "definition": "The energy of the saddle less that of the surface before the step.", "eV": {"r²SCAN+rVV10": 0.19, "rev-vdW-DF2": 0.17, "RPBE": 0.14}, "agreement": "The slab's 2 methods with dispersion span 0.02 eV, or 11% of r²SCAN+rVV10's value.", "zero_point_term_to_add_eV": {"r²SCAN+rVV10": -0.01}}, {"quantity": "reverse barrier", "definition": "The energy of the saddle less that of the path's end.", "eV": {"r²SCAN+rVV10": 0.37, "rev-vdW-DF2": 0.41, "RPBE": 0.49}, "agreement": "The slab's 2 methods with dispersion span 0.04 eV, or 11% of r²SCAN+rVV10's value.", "zero_point_term_to_add_eV": {"r²SCAN+rVV10": -0.02}}, {"quantity": "largest rise", "definition": "Each method's own largest rise from one state to a later one, between the reactants and the products, among the states that it calculated. In r²SCAN+rVV10 it's from the path's end to the products apart.", "eV": {"r²SCAN+rVV10": 3.42, "rev-vdW-DF2": 2.98, "RPBE": 2.12}, "agreement": "The slab's 2 methods with dispersion span 0.44 eV, or 13% of r²SCAN+rVV10's value.", "zero_point_term_to_add_eV": {"r²SCAN+rVV10": -0.02}}, {"quantity": "reaction energy", "definition": "The energy of the products apart less that of the surface before the step. It's negative where the step releases energy. The surface after is the lowest of 3 relaxed forms.", "eV": {"r²SCAN+rVV10": 3.24, "rev-vdW-DF2": 2.73, "RPBE": 1.77}, "agreement": "The slab's 2 methods with dispersion agree on the sign, and span 0.51 eV, or 16% of r²SCAN+rVV10's value. RPBE, without dispersion, has the same sign as r²SCAN+rVV10.", "zero_point_term_to_add_eV": {"r²SCAN+rVV10": -0.01}}, {"quantity": "reaction energy before anything leaves", "definition": "The energy of the path's end less that of the surface before the step. The path's end may not be the adsorbed product's lowest form.", "eV": {"r²SCAN+rVV10": -0.18, "rev-vdW-DF2": -0.24, "RPBE": -0.35}, "agreement": "The slab's 2 methods with dispersion agree on the sign, and span 0.06 eV, or 33% of r²SCAN+rVV10's value. RPBE, without dispersion, has the same sign as r²SCAN+rVV10.", "zero_point_term_to_add_eV": {"r²SCAN+rVV10": 0.01}}, {"quantity": "desorption energy of what leaves", "definition": "The energy of the products apart less that of the path's end. It includes the surface's relaxation afterwards, and no barrier to it was searched for. The path's end may not be the adsorbed product's lowest form.", "eV": {"r²SCAN+rVV10": 3.42, "rev-vdW-DF2": 2.98, "RPBE": 2.12}, "agreement": "The slab's 2 methods with dispersion agree on the sign, and span 0.44 eV, or 13% of r²SCAN+rVV10's value. RPBE, without dispersion, has the same sign as r²SCAN+rVV10.", "zero_point_term_to_add_eV": {"r²SCAN+rVV10": -0.02}}], "rate_constants": {"about": "log₁₀ of rates in s⁻¹ over one saddle at one site, by harmonic transition-state theory. Each takes its method's energies, and r²SCAN+rVV10's quantum vibrations of the atoms that the zero-point terms cover, with those under 50 cm⁻¹ raised to that. The spread is that of the methods with dispersion. It isn't the whole error, since tunnelling, other paths, anharmonic motion and the other atoms' entropy are left out. None is given where a barrier is too low for the theory, or from a molecule that the method binds by under 3kT. They haven't been checked against measurements, and aren't rates of growth or etching.", "tables": [{"of": "From the surface before the step over the saddle. The products lie above this saddle, so the whole step can be far slower.", "rates": [{"celsius": 25, "log10_per_second": {"r²SCAN+rVV10": 9.4, "rev-vdW-DF2": 9.9, "RPBE": 10.2}, "spread_in_decades": 0.5}, {"celsius": 250, "log10_per_second": {"r²SCAN+rVV10": 10.8, "rev-vdW-DF2": 11.0, "RPBE": 11.3}, "spread_in_decades": 0.2}, {"celsius": 600, "log10_per_second": {"r²SCAN+rVV10": 11.5, "rev-vdW-DF2": 11.7, "RPBE": 11.8}, "spread_in_decades": 0.2}]}, {"of": "Backwards from the path's end over the saddle.", "rates": [{"celsius": 25, "log10_per_second": {"r²SCAN+rVV10": 6.3, "rev-vdW-DF2": 5.6, "RPBE": 4.2}, "spread_in_decades": 0.7}, {"celsius": 250, "log10_per_second": {"r²SCAN+rVV10": 8.9, "rev-vdW-DF2": 8.5, "RPBE": 7.7}, "spread_in_decades": 0.4}, {"celsius": 600, "log10_per_second": {"r²SCAN+rVV10": 10.3, "rev-vdW-DF2": 10.1, "RPBE": 9.6}, "spread_in_decades": 0.2}]}]}, "notes": ["In the surface after the step the other adsorbed F atoms are in the lowest arrangement that was relaxed for this record, so the energies to the gas include their rearranging.", "A separate search found no form of the adsorbed product that lies more than 0.05 eV below the path's end in r²SCAN+rVV10."], "states": {"about": "All of these are r²SCAN+rVV10's, unless a key names another method. An atom's number is its place in the cell, and a bonded neighbour is any atom within about 1.3 times the sum of the covalent radii, which at a saddle can be a mere contact. Energies count from the surface before the step, with any arriving gas far away. An imaginary wavenumber is from DFT's curvature along a direction that the optimiser's model gave, so its size is a lower limit. Atoms' moments are Hirshfeld's. Where a molecule has no bound empty level, its LUMO is a state of its box. A d band's centre is taken from 10 eV below the Fermi level to 5 eV above. The dipole is the whole cell's, and is positive where its positive end is on top.", "in_order": [{"state": "the surface before the step", "is": "a minimum", "energy_eV": 0.0, "lengths_Å": {"Cu65–F67": 3.53, "Cu61–F67": 2.09, "Cu62–F67": 2.02}, "bonded_neighbours_Å": {"Cu61": "F67 2.09, 9 Cu at 2.42 to 2.62", "Cu62": "F67 2.02, 8 Cu at 2.45 to 2.62", "Cu65": "F66 1.89, Cu64 2.36, Cu52 2.37, Cu61 2.42, Cu49 2.44", "F67": "Cu62 2.02, Cu61 2.09"}, "bader_charges_e": {"Cu61": 0.2, "Cu62": 0.22, "Cu65": 0.35, "F67": -0.72}, "work_function_eV": 5.61, "d_band_centres_from_the_fermi_level_eV": {"Cu61": -2.55, "Cu62": -2.47, "Cu65": -2.14}, "dipole_e_Å": -0.56}, {"state": "the path's start", "is": "a minimum", "energy_eV": 0.0, "lengths_Å": {"Cu65–F67": 3.53, "Cu61–F67": 2.09, "Cu62–F67": 2.02}}, {"state": "the saddle", "is": "a saddle", "energy_eV": 0.19, "lengths_Å": {"Cu65–F67": 2.06, "Cu61–F67": 2.02, "Cu62–F67": 3.66}, "angles_deg": {"Cu61–F67–Cu65": 72, "Cu62–F67–Cu65": 95}, "imaginary_wavenumber_per_cm": 68, "bonded_neighbours_Å": {"Cu61": "F67 2.02, 9 Cu at 2.40 to 2.68", "Cu62": "8 Cu at 2.45 to 2.51", "Cu65": "F66 1.91, F67 2.06, Cu64 2.39, Cu61 2.40, Cu52 2.47, Cu49 2.51", "F67": "Cu61 2.02, Cu65 2.06"}, "bader_charges_e": {"Cu61": 0.19, "Cu62": 0.01, "Cu65": 0.56, "F67": -0.72}, "work_function_eV": 5.6, "dipole_e_Å": -0.56}, {"state": "the path's end", "is": "a minimum", "energy_eV": -0.18, "lengths_Å": {"Cu65–F67": 1.82, "Cu61–F67": 2.01, "Cu62–F67": 3.43}, "bonded_neighbours_Å": {"Cu61": "F67 2.01, 9 Cu at 2.49 to 2.59", "Cu62": "8 Cu at 2.45 to 2.52", "Cu65": "F66 1.81, F67 1.82, Cu61 2.58, Cu64 2.59, Cu52 2.59, Cu49 2.62", "F67": "Cu65 1.82, Cu61 2.01"}, "bader_charges_e": {"Cu61": 0.22, "Cu62": 0.02, "Cu65": 0.71, "F67": -0.69}, "work_function_eV": 5.49, "dipole_e_Å": -0.5, "other_bonds_since_the_reactants": "Cu52–F66 formed, and Cu49–F66 parted"}, {"state": "the surface after the step", "is": "a minimum", "bonded_neighbours_Å": {"Cu61": "8 Cu at 2.48 to 2.52", "Cu62": "8 Cu at 2.47 to 2.52"}, "bader_charges_e": {"Cu61": -0.01, "Cu62": -0.01}, "work_function_eV": 5.21, "dipole_e_Å": -0.33}, {"state": "the leaving gas", "is": "a molecule of CuF₂", "lengths_Å": {"Cu65–F67": 1.7}, "bonded_neighbours_Å": {"Cu65": "F66 1.70, F67 1.70", "F67": "Cu65 1.70"}, "bader_charges_e": {"Cu65": 1.2, "F67": -0.6}, "moments_muB": {"molecule": 1.0, "Cu65": 0.65, "F66": 0.18, "F67": 0.18}, "homo_lumo_gap_eV": {"r²SCAN+rVV10": 0.78}}]}, "structures": {"about": "Positions in Å of the reacting groups and the atoms that hold them, with the vacuum along +z. The minima and saddles are r²SCAN+rVV10's. The slab is periodic in its plane, so two bonded atoms may be printed a cell apart.", "the path's start": "Cu49 5.08 5.11 11.40; Cu52 5.01 2.45 11.28; Cu61 2.50 5.00 11.33; Cu62 2.58 7.61 11.35; Cu64 2.51 2.47 11.32; Cu65 3.79 3.68 12.90; F66 5.00 5.03 13.40; F67 1.55 6.39 12.58", "the saddle": "Cu49 5.09 5.09 11.41; Cu52 4.98 2.48 11.32; Cu61 2.54 5.13 11.28; Cu62 2.54 7.61 11.26; Cu64 2.49 2.45 11.26; Cu65 3.60 3.75 12.93; F66 5.18 4.74 13.36; F67 1.69 4.51 13.00", "the path's end": "Cu49 5.01 5.04 11.30; Cu52 5.04 2.46 11.38; Cu61 2.51 5.10 11.37; Cu62 2.55 7.61 11.28; Cu64 2.53 2.51 11.29; Cu65 3.75 3.76 13.20; F66 5.16 2.64 13.37; F67 2.33 4.89 13.35"}, "run_times": ["search for an adatom's site with the learned potential PET-MAD and D3(BJ), 2 runs (70 atoms): 348 to 824 s each on 16 vCPUs (AMD EPYC, Intel Xeon).", "r²SCAN+rVV10 relaxation, with the learned potential PET-MAD choosing the steps, 11 runs (67 to 70 atoms): 102 to 446 s each on 16 vCPUs (AMD EPYC, Intel Xeon).", "r²SCAN+rVV10 single point, with a search for lower electronic states, 15 runs (67 to 70 atoms): 447 to 1,008 s each on 16 vCPUs (AMD EPYC, Intel Xeon).", "r²SCAN+rVV10 relaxations of a molecule in the DFT code, from several shapes and spins (3 atoms): 3,458 s on 8 vCPUs (Intel Xeon).", "starts for a second search with the learned potential PET-MAD and D3(BJ), 2 runs (70 atoms): 325 to 438 s each on 8 vCPUs (AMD EPYC).", "searches for saddles and their ends with a learned potential, and not DFT, 7 runs (70 atoms): 17 to 109 s each on one shared H100.", "single points on a second search's paths with the learned potential PET-MAD and D3(BJ), 2 runs (70 atoms): 38 to 41 s each on 4 vCPUs (AMD EPYC, Intel Xeon).", "search for the step's paths with the learned potential PET-MAD and D3(BJ), 2 runs (70 atoms): 1,182 to 1,347 s each on 16 vCPUs (AMD EPYC).", "r²SCAN+rVV10 search for saddles and their ends in the DFT code, with the learned potential PET-MAD choosing the steps, 2 runs (70 atoms): 1,170 to 1,451 s each on 16 vCPUs (AMD EPYC).", "relaxations with the learned potential PET-MAD and D3(BJ) (67 atoms): 358 s on 8 vCPUs (AMD EPYC).", "r²SCAN+rVV10 relaxation of a molecule in the DFT code, with the learned potential PET-MAD choosing the steps, 3 runs (3 atoms): 165 to 2,196 s each on 8 vCPUs (AMD EPYC).", "r²SCAN+rVV10 single point of a molecule in the DFT code, with a search for lower electronic states, 2 runs (3 atoms): 91 to 678 s each on 8 vCPUs (AMD EPYC, Intel Xeon).", "rev-vdW-DF2 single point of a molecule in the DFT code, with a search for lower electronic states (3 atoms): 135 s on 8 vCPUs (Intel Xeon).", "RPBE single point of a molecule in the DFT code, with a search for lower electronic states (3 atoms): 97 s on 8 vCPUs (Intel Xeon).", "rev-vdW-DF2 single point, with a search for lower electronic states, 2 runs (70 atoms): 368 to 633 s each on 16 vCPUs (Intel Xeon).", "RPBE single point, with a search for lower electronic states, 2 runs (70 atoms): 423 to 471 s each on 16 vCPUs (AMD EPYC).", "rev-vdW-DF2 single points on 3 structures in the DFT code, with a search for lower electronic states (70 atoms): 2,531 s on 16 vCPUs (Intel Xeon).", "RPBE single points on 3 structures in the DFT code, with a search for lower electronic states (70 atoms): 1,933 s on 16 vCPUs (Intel Xeon).", "r²SCAN+rVV10 force constants by finite differences in the DFT code, 6 runs (67 to 70 atoms): 1,033 to 3,094 s each on 16 vCPUs (AMD EPYC, Intel Xeon, Intel Xeon 6975P-C).", "r²SCAN+rVV10 force constants by finite differences in the DFT code (3 atoms): 1,433 s on 8 vCPUs (Intel Xeon).", "relaxations with a learned potential, and not DFT (70 atoms): 1 s on one shared H100.", "r²SCAN+rVV10 rough relaxation of a proposed saddle across its mode in the DFT code, with the learned potential PET-MAD choosing the steps (70 atoms): 143 s on 16 vCPUs (AMD EPYC).", "rev-vdW-DF2 single points on 2 structures in the DFT code, with a search for lower electronic states (70 atoms): 524 s on 16 vCPUs (AMD EPYC).", "RPBE single points on 2 structures in the DFT code, with a search for lower electronic states (70 atoms): 544 s on 16 vCPUs (AMD EPYC)."]}